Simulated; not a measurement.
{"formula": "Ca6ZrS8", "space_group": "Fm-3m", "property": "relaxed structure and formation energy", "method": {"name": "r²SCAN", "program": "dft", "known_error": "On compounds other than oxides and halides in our tests, it missed measured formation enthalpies by 0.06 eV per atom and volumes by 1.6% on average. Its competing phases and elements may have used one too. Put on one zero, their energies agreed within 0.13 meV per atom in nine of ten, but about one magnetic run in fifty ended in another state."}, "notes": ["A learned potential took the relaxation's first steps, and DFT finished it. No distortion of lower symmetry was looked for, except any that an order of spins or orbitals brings, so the crystal may be unstable against one.", "The hull is built from a list of measured and predicted phases of these elements, in the same method. Most of those were relaxed by a learned potential and then loosely by DFT, which in a few left the potential's cell as it was.", "In our tests the cohesive energies of 22 transition metals missed by 0.4 eV per atom on average, and a compound carries its elements' errors in proportion.", "A label such as S1 counts that element's sites, in the structure's order.", "The formation energy is relative to fcc Ca, ω-Zr (lower in r²SCAN than its usual form) and orthorhombic S₈.", "Our list of phases has no other structure of this formula, so none was compared.", "The gap in r²SCAN is typically 20 to 30% too narrow, by our tests."], "values": {"formation_energy_eV_per_atom": -2.335, "energy_above_hull_meV_per_atom": 0, "cohesive_energy_eV_per_atom": 5.12, "band_gap_eV": 2.47, "gap_is_direct": true, "least_direct_gap_eV": 2.47, "density_g_per_cm3": 2.7, "volume_Å3_per_atom": 24.12, "magnetic_order": "none", "dimensions_of_bonding": 3, "is_polar": false, "nearest_neighbours_Å": {"Zr–S": 2.6, "Ca–S": 2.83}, "neighbours": {"Ca": "6 S (2 at 2.83 and 4 at 2.84 Å) [CaS₆ octahedron, angles 81 to 99°]", "Zr": "6 S at 2.60 Å [ZrS₆ octahedron]", "S1": "6 Ca at 2.83 Å", "S2": "1 Zr at 2.60 Å and 4 Ca at 2.84 Å"}, "shortest_distances_of_other_pairs_Å": {"Ca–Ca": 4.0, "Ca–Zr": 4.0}, "lowest_mixture_of_other_formulas": [{"formula": "CaS", "space_group": "Fm-3m", "share_of_atoms": 0.533, "formation_energy_eV_per_atom": -2.461, "structure_is_from": "the Materials Project"}, {"formula": "Ca2ZrS4", "space_group": "Cmmm", "share_of_atoms": 0.467, "formation_energy_eV_per_atom": -2.178, "structure_is_from": "our own calculations"}], "energy_above_that_mixture_meV_per_atom": -6}, "structure": {"cell": {"a": 11.311}, "sites": [["Ca", "24d", 0, 0.25, 0.25], ["Zr", "4a", 0, 0, 0], ["S", "8c", 0.25, 0.25, 0.25], ["S", "24e", 0.2299, 0, 0]], "relaxed_in": "r²SCAN", "before_relaxation": {"source": "a calculated one, made by putting other elements into a structure from the Materials Project or the Crystallography Open Database and relaxing it with the learned potential PET-OMat", "space_group": "Fm-3m", "cell": {"a": 11.352}, "sites": [["Ca", "24d", 0, 0.25, 0.25], ["Zr", "4a", 0, 0, 0], ["S", "8c", 0.25, 0.25, 0.25], ["S", "24e", 0.2295, 0, 0]]}}, "notes_on_the_results": {"notes": ["Through its 6 S, Ca shares edges with 8 Ca and 2 Zr, and corners with 6 Ca (Ca–S–Ca 171 to 180°). Through its 6 S, Zr shares edges with 12 Ca.", "The relaxed crystal is itself among the listed phases, one from our own calculations.", "No moments survive from a start with parallel spins.", "The band gap is direct, at Γ."]}, "run_times": {"relaxation_and_ground_state": ["The learned potential PET-MAD, first guess at the structure, which DFT may not use (15 atoms): 12 s on 4 vCPUs (AMD EPYC).", "r²SCAN single point, 2 runs (15 atoms): 8 s (5×5×5 k-mesh) and 12 s (3×3×3 k-mesh, spin-polarised) on 4 vCPUs (AMD EPYC).", "r²SCAN relaxation (15 atoms, 3×3×3 k-mesh, 4 steps): 9 s on 4 vCPUs (AMD EPYC).", "r²SCAN single point with band energies, 2 runs (15 atoms, 3×3×3 k-mesh): 10 s (bands at 2 k-points) and 13 s (bands at 20 k-points) on 4 vCPUs (AMD EPYC).", "Together these used 4.3 vCPU-minutes."]}}